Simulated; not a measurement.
{"film": "amorphous In–Ga–Zn oxide (In:Ga:Zn = 4:1:1)", "defect": "one added H", "method": "Plane-wave PAW DFT in VASP 6.6.1, with the potentials In_d, Ga_d_GW, Zn, O and H, at 450 eV, in a periodic amorphous cell of about 72 metal atoms, made self-consistent at the one k-point (¼, ¼, ¼). Each run begins with a rough one in PBEsol, which in a charged cell gives a BRMIX warning, as it starts from neutral atoms. Every run is a single point at a structure that r²SCAN relaxed in our DFT code, in a cell that a learned potential had quenched. A defect's structure is a minimum from a search about one site. It needn't be the lowest there, nor its charge the stable one. The cell has one defect for about 100 O, and a uniform background cancels any charge. Its O are matched to the perfect film's by the least movement, which also names any vacant site, and a distance from the defect is from the nearest of that site and its H. The O K edge is the absorption of X-rays by one O's 1s electron, in the dipole approximation, as the mean of three polarisations. The cell is made self-consistent, without spin, with a whole 1s electron or half of one taken from that O and from the cell, in the meta-GGA r²SCAN or LAK. With that density held, the empty levels are found at four special k-points. A line's energy is its level, plus the cost in total energy of the whole hole in the same functional, plus one constant for each method, which puts crystalline ZnO's highest peak at 537.6 eV, the median of seven published spectra, which span 1.1 eV. Lines are Gaussians, 1 eV wide at half height, and there are no vibrations or excitations of a second electron. Everything is for 528 to 548 eV. The edge is where the cross-section first reaches 0.25 Mb, the mean energy is weighted by it, and a peak is a maximum that stands out by 3% of the highest. An initial-state shift is the depth of r²SCAN's 1s level with no hole, less the mean in the perfect cell. For that, the levels of the half of the atoms that lie furthest from the defect are aligned with the perfect cell's. The O is the hydroxyl's, or at a vacancy the one within 4 Å whose level the vacancy changes most, up or down. It's compared with the O at the same site of the perfect film. A film's spectrum would be the mean over all its O. The initial-state shifts aren't corrected for the charged defect's periodic images or background. In, Ga and Zn count as bonded to O within 2.65, 2.35 and 2.5 Å, and to H within 2.45, 2.2 and 2.25, and H to O within 1.3.", "film's_making": "The film is modelled by 7 cubic, periodic and stoichiometric cells of 174 atoms, with no surface and no hydrogen of their own. A learned potential cooled each from a melt, at 10 K/ps from 1,900 to 700 K, at no pressure. 1 more of this film's cells was dropped for beginning to crystallise. r²SCAN relaxed the cells to zero pressure, though a cube keeps a shear stress of about 1 GPa, and aged them: it put a vacancy (neutral, and +2) or a proton at each O, or a hydride beside each metal atom, relaxed, undid that and relaxed again, and kept any form that was over 0.04 eV lower with no O–O or metal–metal bond. A wider search can still find lower ones. A sputtered or ALD film isn't made so, and its structure may differ.", "known_errors": "At three sites in r²SCAN with a whole hole, a 3×3×3 mesh in place of the four k-points changed the cross-section by 1% on average, and moved the edge and peaks by at most 0.1 eV, though a faint peak can come or go. No larger cell was tried, and no second code has repeated a spectrum.", "lab_check": "Six measured peaks of crystalline β-Ga₂O₃, In₂O₃ and Mg(OH)₂ were compared with our nearest ones. On the scale that we had fixed beforehand, from the highest peaks of ZnO and MgO, r²SCAN's with a whole hole were 1.0 eV off on average, or 30% of the peaks' spacing, which misses our bar of 15%. That matched different peaks of MgO, so after seeing the spectra we set the scale here on ZnO alone. On it the miss is 0.5 eV (15%) with a whole hole in either functional, which is no fresh test. Half a hole does as well on the oxides, but gives no separate first peak in the hydroxide. The heights weren't checked, and we found no measured spectrum of a film like these or of a defect.", "series": "O K edges: added H atoms in amorphous In–Ga–Zn oxide (In:Ga:Zn = 4:1:1)", "cell": {"name": "cell 4, site 160", "atoms_with_no_defect": "In48 Ga12 Zn12 O102", "side_Å": 13.05, "film's_density_g/cm³": 6.37}, "charge": "+1", "hydrogen_is": "a hydroxyl", "atoms_within_4_Å_of_the_defect_or_described_below,_by_their_numbers_in_this_cell,_xyz_in_Å": "H 174: 0.00 0.00 0.00; O 114: 0.88 0.11 0.41; O 160: -1.71 -0.16 0.13; In 26: 0.16 1.64 1.80; O 150: 0.10 -1.31 -2.28; In 6: -1.87 -1.14 -1.68; In 34: 1.53 -2.15 -0.96; In 20: 2.65 1.10 -0.45; Ga 57: -2.26 -0.62 1.85; O 101: -1.43 2.65 0.74; O 123: 0.25 -3.12 0.30; O 135: -1.13 0.31 3.06; O 119: 2.78 -0.64 -1.83; In 41: -3.12 1.45 -0.23; O 157: 1.84 1.93 -2.22; O 81: 1.87 2.86 0.59; In 3: 1.38 0.08 -3.26; O 162: -2.61 0.83 -2.30; O 118: 1.85 1.53 2.96; O 97: 3.74 -0.02 0.92; O 90: -2.24 -2.41 2.03", "O": "atom 114", "is": "a hydroxyl's O", "neighbours_(and_how_many_O_each_metal_has)": "In at 2.19 Å (6 O), In at 2.20 Å (6 O); H at 0.983 Å", "from_the_defect_Å": 0.98, "in_the_perfect_film": "In at 2.05 Å (6 O), In at 2.11 Å (6 O), In at 2.15 Å (6 O)", "moved_from_there_Å": 0.34, "initial-state_shift_in_r²SCAN_eV": 0.31, "of_which_the_change_from_the_perfect_film_eV": 1.2, "absorption_in_the_perfect_film": {"cross-section_in_Mb_at_every_0.5_eV_from_528_eV": {"r²SCAN, whole hole": "0.00 0.00 0.00 0.02 0.06 0.15 0.27 0.38 0.52 0.69 0.76 0.67 0.64 0.62 0.58 0.57 0.68 0.79 0.76 0.73 0.71 0.66 0.68 0.71 0.67 0.56 0.43 0.34 0.34 0.39 0.40 0.37 0.36 0.36 0.32 0.28 0.28 0.28 0.29 0.31 0.32", "r²SCAN, half a hole": "0.00 0.00 0.02 0.05 0.10 0.19 0.28 0.38 0.53 0.70 0.73 0.75 0.73 0.64 0.58 0.66 0.82 0.86 0.86 0.87 0.81 0.79 0.88 0.97 0.92 0.73 0.54 0.44 0.45 0.47 0.45 0.45 0.45 0.40 0.36 0.34 0.33 0.33 0.35 0.36 0.34", "LAK, whole hole": "0.00 0.00 0.00 0.02 0.07 0.15 0.27 0.38 0.54 0.70 0.74 0.67 0.68 0.65 0.57 0.53 0.63 0.74 0.72 0.69 0.68 0.64 0.66 0.70 0.66 0.56 0.43 0.35 0.35 0.39 0.39 0.36 0.35 0.34 0.30 0.26 0.26 0.27 0.28 0.31 0.31"}, "peaks_in_eV_(and_Mb)": {"r²SCAN, whole hole": "532.9 (0.76), 536.6 (0.79), 539.5 (0.71), 542.8 (0.40)", "r²SCAN, half a hole": "533.6 (0.76), 537.4 (0.87), 539.6 (0.97), 542.4 (0.47)", "LAK, whole hole": "532.8 (0.75), 536.6 (0.74), 539.5 (0.70), 542.7 (0.39)"}, "edge_eV": {"r²SCAN, whole hole": 530.93, "r²SCAN, half a hole": 530.83, "LAK, whole hole": 530.92}, "mean_energy_eV": {"r²SCAN, whole hole": 538.22, "r²SCAN, half a hole": 538.4, "LAK, whole hole": 538.16}}, "absorption_with_the_defect": {"cross-section_in_Mb_at_every_0.5_eV_from_528_eV": {"r²SCAN, whole hole": "0.00 0.00 0.00 0.00 0.00 0.00 0.01 0.03 0.07 0.16 0.30 0.46 0.63 0.72 0.69 0.72 0.79 0.77 0.74 0.85 1.07 1.25 1.31 1.20 0.89 0.68 0.60 0.55 0.48 0.42 0.36 0.31 0.30 0.30 0.31 0.30 0.30 0.28 0.27 0.29 0.31", "r²SCAN, half a hole": "0.00 0.00 0.00 0.00 0.00 0.01 0.02 0.05 0.10 0.18 0.28 0.43 0.63 0.70 0.63 0.60 0.61 0.60 0.62 0.74 0.88 0.98 1.15 1.27 1.24 1.17 1.13 1.02 0.81 0.62 0.50 0.45 0.41 0.40 0.39 0.38 0.35 0.33 0.35 0.36 0.37", "LAK, whole hole": "0.00 0.00 0.00 0.00 0.00 0.00 0.00 0.02 0.06 0.14 0.27 0.44 0.63 0.76 0.76 0.77 0.81 0.77 0.74 0.80 0.99 1.18 1.26 1.19 0.91 0.67 0.59 0.55 0.49 0.42 0.36 0.31 0.30 0.30 0.30 0.30 0.30 0.29 0.26 0.28 0.30"}, "peaks_in_eV_(and_Mb)": {"r²SCAN, whole hole": "534.5 (0.72), 536.1 (0.80), 539.0 (1.31)", "r²SCAN, half a hole": "534.4 (0.70), 539.6 (1.28)", "LAK, whole hole": "536.0 (0.81), 539.0 (1.26)"}, "edge_eV": {"r²SCAN, whole hole": 532.83, "r²SCAN, half a hole": 532.85, "LAK, whole hole": 532.93}, "mean_energy_eV": {"r²SCAN, whole hole": 539.09, "r²SCAN, half a hole": 539.69, "LAK, whole hole": 539.08}}, "change_from_the_perfect_film_eV": {"edge": {"r²SCAN, whole hole": 1.9, "r²SCAN, half a hole": 2.02, "LAK, whole hole": 2.01}, "mean energy": {"r²SCAN, whole hole": 0.87, "r²SCAN, half a hole": 1.29, "LAK, whole hole": 0.92}}, "run_times": ["r²SCAN ground state, with core levels and field gradients, in VASP, 2 runs (174 to 175 atoms): 749 to 846 s each on 16 vCPUs (AMD EPYC).", "r²SCAN single point with a core hole, and its absorption at that density, in VASP, 2 runs (174 to 175 atoms): 2,208 to 2,389 s each on 16 vCPUs (AMD EPYC, Intel Xeon).", "r²SCAN single point with half a core hole, and its absorption at that density, in VASP, 2 runs (174 to 175 atoms): 3,265 to 3,498 s each on 16 vCPUs (AMD EPYC, Intel Xeon).", "LAK single point with a core hole, and its absorption at that density, in VASP, 2 runs (174 to 175 atoms): 1,885 to 2,258 s each on 16 vCPUs (AMD EPYC, Intel Xeon).", "LAK ground state, with core levels and field gradients, in VASP, 2 runs (174 to 175 atoms): 603 to 736 s each on 16 vCPUs (Intel Xeon)."]}